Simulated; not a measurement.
{"formula": "MnNi3Cu", "space_group": "C2", "property": "magnetic ground state among collinear orders", "method": {"name": "r²SCAN", "program": "dft", "known_error": "On metals of V to Ni other than oxides and halides in our tests, it told rightly whether a magnet has a net moment or is an antiferromagnet in 82 of 96, made strong magnets' net moments 14% too large on average, and gave moments to 13 of 22 that have no magnetic order. Its competing phases and elements may have used any of our builds. Put on one zero, their energies agreed within 0.13 meV per atom in nine of ten, but about one magnetic run in fifty ended in another state."}, "notes": ["The moments are spins alone, and a site's is that within a sphere whose radius is about 0.4 of its atom's shortest bond.", "A label such as Ni1 counts that element's sites, in the structure's order.", "Moments that are too large can reverse the polarisation's sign, as they do in iron.", "In our tests r²SCAN made most magnetic metals' net moments too large, a few by over half. A weak moment can be several times too large, and even a large one may not be real."], "caution": "Some of these results are doubtful; see the notes after them.", "values": {"magnetic_order": "ferromagnetic", "kind_of_order_is_decided_in_this_method": true, "net_moment_μB_per_formula_unit": 5.68, "magnetisation_T": 1.17, "site_moments_μB": {"Mn": 3.61, "Ni1": 0.74, "Ni2": 0.59, "Ni3": 0.76, "Cu1": 0.08, "Cu2": 0.07}, "spin_polarisation_at_fermi_level_percent": -61, "list_of_orders": [{"order": "parallel spins", "energy_meV_per_magnetic_atom": 0}, {"order": "spins opposed in all of the Mn–Mn pairs at 2.71 Å, all at 4.03 Å and none at 4.25 Å", "energy_meV_per_magnetic_atom": 12.5}, {"order": "spins opposed in half of the Mn–Mn pairs at 2.71 Å, none at 4.03 Å and half at 4.25 Å", "energy_meV_per_magnetic_atom": 17.1}, {"order": "spins opposed in all of the Mn–Mn pairs at 2.71 Å, none at 4.03 Å and none at 4.25 Å", "energy_meV_per_magnetic_atom": 22}]}, "structure": {"cell": {"a": 11.174, "b": 4.353, "c": 4.829, "beta": 104.82}, "sites": [["Mn", "4c", 0.1047, 0, 0.2181], ["Ni", "4c", 0.105, 0.1593, 0.7115], ["Ni", "4c", 0.201, 0.4985, 0.3969], ["Ni", "4c", 0.2004, 0.6604, 0.9006], ["Cu", "2a", 0, 0.4955, 0], ["Cu", "2b", 0, 0.6413, 0.5]], "relaxed_in": "r²SCAN", "starting_structure": "a calculated one from the Alexandria database"}, "ground_state": {"method": "r²SCAN", "program": "dft", "energy_above_hull_meV_per_atom": 119}, "notes_on_the_results": {"notes": ["By their coarse meshes of k-points, the list's energies can be several meV off.", "The polarisation is averaged over about 0.1 eV, and is negative since it favours the minority spin.", "This is the lowest state found from 14 collinear starts. The list's distances and energies, per Mn or Ni atom, are from rougher runs with fewer k-points, on the structure relaxed from parallel spins. With the two compared states relaxed and with the full k-points, the best other state lies 7.1 meV per Mn or Ni atom higher. The list leaves out further states, from +24 up."]}}